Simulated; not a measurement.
{"film": "amorphous InGaZnO₄", "defect": "one added H", "series": "Added H atoms in amorphous InGaZnO₄, from site to site", "method": "Plane-wave PAW DFT in our DFT code, at the one k-point (¼, ¼, ¼) and at the film's own fixed lattice. r²SCAN found the structures, with the middle of a smooth cutoff at 330 eV in the searches and then at 540 eV. HSE06, DD-PBE0 and HISS are single points at those structures, at 510 eV. DD-PBE0 has 1/ε∞ = 0.276 of exact exchange, by the film's calculated ε∞, and HISS is a double range-separated hybrid. An even number of electrons was relaxed without spin, and then tested for a lower magnetic state in r²SCAN, but in the hybrids only at saddles with a narrow gap. \"HSE06, relaxed\" is no single point, but has each structure converged again in HSE06. At each charge DFT relaxed starting structures about the site, and for a full shell that stayed there a learned potential proposed more. The lowest form at the site was taken, which needn't be the lowest in the cell. Where hops were searched, it then settled, step by step, into any lower minimum that it reaches with its electrons kept, either over less than 0.2 eV or, if that minimum is no hop away, by a way no higher than its lowest hop. Values are for the settled form unless they say otherwise. H was searched throughout one sphere, of radius 3.5 Å about an O, so its forms lie at different places. At +1 it's a hydroxyl. At −1 it was searched as H⁻ on metal, and separately as a hydroxyl beside two electrons that metals trap within 4.2 Å of the H, and a level takes the lower of those in each method unless it says otherwise. That second search mostly began by drawing two metals together as the O between them made way. It had no learned potential, hops or settling, so how fast its form arises is unknown, and charge 0 wasn't started from it. A formation energy has the Fermi level at the conduction edge, counts O from ½O₂ and H from ½H₂ at rest, and has Kumagai and Oba's correction for a charge's images. A level (q/q′) is the Fermi level at which those charges tie. Levels are counted from the same method's conduction edge in the perfect cell, with its atoms at rest, so a negative one is in the gap and a positive one in the band. That edge is at Γ, from a 2×2×2 mesh. Electrons that spread over more than a quarter of the atoms are the band's, and give no value. Atoms' shares and charges, lengths and harmonic wavenumbers are r²SCAN's. A free energy adds the ideal gas and three modes for each atom that comes or goes, and no other change in the film's vibrations or edges. To see whether the glass itself had relaxed, each full shell's form was undone, with any missing O put back in the best of up to 25 holes. A form one hop away wasn't, and may include such a gain. It's the end of one of the lowest few hops, and others may end lower. In, Ga and Zn count as bonded to O within 2.65, 2.35 and 2.5 Å, and to H within 2.45, 2.2 and 2.25. A bond to O is broken or made if it passes that by 0.15 Å on both sides. Coordinates are in Å from the O, the vacant site, the H or the middle of two H.", "film's_making": "The film is modelled by 8 cubic, periodic and stoichiometric cells of 168 atoms, with no surface and no hydrogen of their own. A learned potential cooled each from a melt, at 10 K/ps from 1,900 to 700 K, at no pressure. r²SCAN relaxed the cells to zero pressure, though a cube keeps a shear stress of about 1 GPa, and aged them: it put a vacancy (neutral, and +2) or a proton at each O, or a hydride beside each metal atom, relaxed, undid that and relaxed again, and kept any form that was over 0.04 eV lower with no O–O or metal–metal bond. A wider search can still find lower ones. A sputtered or ALD film isn't made so, and its structure may differ.", "known_errors": "At 34 sites r²SCAN's search was repeated with twice the effort and another seed. Of their 60 forms, 49 kept their energy within 0.05 eV. Seven came out lower, by up to 0.4 eV (about 30% of r²SCAN's gap), and four higher, by up to 0.75. Forms in five compositions were relaxed again in cells eight times as large, in r²SCAN at the lower cutoff and with no new search. Some bare vacancies then gave their electrons to the band, and fell by 0.4 to 1.5 eV (30% of r²SCAN's gap or more), so the small cell can hold forms that a film wouldn't. They were all three neutral ones whose filled level lay within 0.3 eV of the conduction edge, three of 13 from there to 0.7, and seven of nine at +1 within 0.6, but none of 13 deeper forms. With electrons kept at the defect, 39 levels moved by 0.05 eV (root mean square; 4% of that gap), and 81 formation energies by 0.06, but 20 others, in which more than five atoms move over 0.5 Å, by 0.18 (15%). At the same structures, 16 r²SCAN levels differed in VASP by 0.04 eV, and 40 formation energies by 0.07 (root mean squares; 3 and 5% of the gap). From each method's conduction edge, 29 levels lay on average 0.57 eV higher in r²SCAN than in the RPA with G₀W₀'s edge, and 0.40 higher in HSE06 (19 and 14% of G₀W₀'s gap). DD-PBE0's and HISS's differed from the RPA's by 2 and 5% of it (root mean squares), though their gaps are 17% wider. Those tests were made before the hydroxyl was searched at −1. With about twice the starts its energy stayed within 0.05 eV at 17 of 24 sites, fell at six, by up to 0.3 eV (about 25% of r²SCAN's gap), and rose at one, by 0.4. A site then also starts from the whole cell's other minima, which lowered about one in eight, by a median of 0.3 eV and up to 1.2. Others may be missed by as much. In cells eight times as large, 20 forms with two electrons trapped beside one H were relaxed again too. Five of the nine whose filled level lay over r²SCAN's conduction edge or within 0.3 eV of it gave them to the band, but none of 11 deeper ones. With their electrons kept, their levels moved by 0.05 eV (root mean square; 3% of r²SCAN's gap). With the hydroxyl, 13 r²SCAN levels differed in VASP by 0.02 eV (2% of the gap), and 11 lay on average 0.57 eV over the RPA's, HSE06's 0.36 over, DD-PBE0's 0.04 under and HISS's 0.06 over (19, 12, 1 and 2% of G₀W₀'s gap). The correction for images puts its whole charge at the H, which by a model of two point charges lowers its level by about 0.02 eV.", "lab_check": "We found no measured thermodynamic level or formation energy of this defect in an amorphous film, so those and their trends with composition are unchecked. r²SCAN and HSE06 make H a shallow donor in crystalline ZnO, In₂O₃ and β-Ga₂O₃, as H or muonium is observed to be, while DD-PBE0 and HISS put its (+1/−1) level 0.3 eV under β-Ga₂O₃'s conduction edge. In dense amorphous InGaZnO₄ each method makes the lowest H⁺ stabler than the lowest H⁻ up to the conduction edge, in all eight cells, and in HSE06 no neutral atom was stable at any of 58 sites, as measured carriers and muons imply. A hydroxyl beside two trapped electrons, which was searched after that check, is stabler than the cell's lowest H⁺ at the edge in one of them in DD-PBE0 and HISS, and in none in r²SCAN or HSE06. With no bar set, H⁻'s filled level there (at the 50 or so sites where it stood out from the valence band) was on average 27% shallower in HSE06 than a measured state that grows with H but may be OH's, and 3 to 6% deeper in HISS and DD-PBE0. Five of hydrogen's harmonic wavenumbers in crystalline ZnO and In₂O₃ were 5.3% from measured ones in r²SCAN (root mean square, with the stretches' anharmonicity taken out), which just misses our bar of 5%. HSE06's gap of amorphous InGaZnO₄ is 21% under measured ones, and DD-PBE0's and HISS's are 8 to 9% over.", "cell": {"atoms": "In24 Ga24 Zn24 O96", "side_Å": 12.84, "film's_density_g/cm³": 5.84}, "site": "cell 5, site 80, an O that was chosen at random, apart from its cell's others", "cell's_gap_eV": {"r²SCAN": 1.36, "HSE06": 2.48, "DD-PBE0": 3.43, "HISS": 3.39, "HSE06, relaxed": 2.52}, "calculated_static_permittivity_in_the_correction": 13.1, "charges": [{"charge": "+1", "starting_structures": "53, of which 16 went to another place or bonding", "hydrogen_is": "a hydroxyl", "hydrogen": [{"nearest_O_Å": 0.991, "next_O_Å": 1.71, "between_those_O_Å": 2.64, "nearest_O's_metals": "Ga at 1.87 Å (4 O), In at 2.21 Å (6 O)", "Bader_charge_e": 0.6}], "from_the_chosen_site_Å": 3.69, "film's_change": {"furthest_move": "O by 0.43 Å", "bonds_broken": "1 In–O"}, "atoms_within_3.5_Å_xyz": "H 0.00 0.00 0.00; O -0.51 0.12 -0.84; O 0.56 0.38 1.56; Ga -2.23 -0.58 -0.60; Ga -0.85 -0.61 2.22; In 0.20 2.35 0.84; In 1.06 0.62 -2.31; O 1.69 2.02 -0.71; O -2.44 -0.32 1.25; O 2.68 -0.63 -1.47; Zn 3.17 0.84 -0.16; O -2.08 -2.41 -0.91; O -1.39 3.03 -0.34; O -0.59 -2.38 2.43; O 0.01 -0.89 -3.36", "H's_wavenumbers_cm⁻¹": [3162, 1261, 801], "formation_energy_eV": {"r²SCAN": -0.68, "HSE06": -0.54, "DD-PBE0": -0.15, "HISS": -0.23, "HSE06, relaxed": -0.5}, "of_which_the_images'_correction_in_r²SCAN_eV": 0.11, "a_lower_form_one_hop_away": {"hop": "the proton moves to another O", "barrier_in_r²SCAN_eV": 0.47, "formation_energy_eV": {"r²SCAN": -1.11, "HSE06": -0.85, "DD-PBE0": -0.45, "HISS": -0.46, "HSE06, relaxed": -0.79}}, "to_add_for_a_free_energy_eV": {"for its H, against 0.05 bar of H₂": {"100 °C": 0.44}}}, {"charge": "0", "searched_without": "any start from the hydroxyl beside trapped electrons, which with one electron may be a form too, and the lowest", "starting_structures": "2, of which 1 trapped their charge elsewhere in the film and 1 gave electrons to the conduction band", "no_form": "r²SCAN found none here, and the hybrids weren't tried."}, {"charge": "−1", "searched_as": "H⁻ on metal", "starting_structures": "45, of which 5 went to another place or bonding and 4 gave electrons to the conduction band", "hydrogen_is": "H on metal", "hydrogen": [{"nearest_O_Å": 2.686, "its_metals": "In at 1.92 Å (5 O), In at 1.97 Å (5 O)", "Bader_charge_e": -0.45}], "from_the_chosen_site_Å": 2.78, "film's_change": {"furthest_move": "O by 0.87 Å", "move_over_0.5_Å": "1 O, 1 Zn and 1 In", "bonds_broken": "2 In–O and 1 Zn–O", "bonds_made": "1 In–O and 1 Zn–O"}, "atoms_within_3.5_Å_xyz": "H 0.00 0.00 0.00; In -1.01 -1.34 0.94; In 1.78 0.06 -0.84; O 1.59 -2.07 -0.62; O 1.93 1.88 0.52; O -1.53 -2.30 -0.77; O -2.16 0.08 1.97; O 0.47 -1.49 2.49; O 1.19 1.67 -2.17; O -0.88 2.80 1.07; O -0.38 -0.88 -2.99; Zn -2.13 -1.18 -2.19; Zn 1.76 -2.41 1.38; Ga -2.35 1.81 1.51; Zn 0.88 2.60 2.04", "H's_wavenumbers_cm⁻¹": [1342, 869, 605], "highest_filled_Kohn–Sham_level_with_over_8%_on_H,_where_near_or_over_the_valence_edge_eV": {"HSE06": -2.08, "DD-PBE0": -3.0, "HISS": -2.89, "HSE06, relaxed": -2.13}, "formation_energy_eV": {"r²SCAN": 1.11, "HSE06": 1.07, "DD-PBE0": 0.68, "HISS": 0.84, "HSE06, relaxed": 0.98}, "of_which_the_images'_correction_in_r²SCAN_eV": 0.11, "to_add_for_a_free_energy_eV": {"for its H, against 0.05 bar of H₂": {"100 °C": 0.29}}}, {"charge": "−1", "searched_as": "a hydroxyl beside two trapped electrons", "starting_structures": "99, of which 33 gave electrons to the conduction band, 11 went to another place or bonding and 7 trapped their charge elsewhere in the film. The structure given was relaxed from a minimum of another search in this cell", "hydrogen_is": "a hydroxyl", "hydrogen": [{"nearest_O_Å": 0.988, "next_O_Å": 1.75, "between_those_O_Å": 2.7, "nearest_O's_metals": "Zn at 2.09 Å (5 O), In at 2.16 Å (6 O), In at 2.23 Å (6 O)", "Bader_charge_e": 0.62}], "trapped_electrons": {"of_the_highest_filled_level": "In with 3 O has 27% (and gains 0.81 e), In with 5 O has 9% (and gains 0.25 e)", "closest_of_those_metals": "In–In at 2.87 Å, against 3.89 in the perfect film"}, "from_the_chosen_site_Å": 2.73, "film's_change": {"furthest_move": "In by 1.64 Å", "move_over_0.5_Å": "1 In and 2 O", "bonds_broken": "3 In–O", "bonds_made": "1 In–O"}, "atoms_within_3.5_Å_xyz": "H 0.00 0.00 0.00; O 0.79 0.50 0.32; O -1.45 -0.98 0.05; O 0.56 0.13 -2.33; In 2.15 -0.96 1.32; O 1.67 -2.09 -0.49; In 2.10 1.27 -1.22; Zn 0.68 2.08 1.67; In -2.61 0.95 0.09; Zn -1.15 -1.80 1.82; O -1.22 2.37 1.05; Ga 0.99 -1.63 -2.21; O 0.66 -1.57 2.69; O -1.97 2.07 -1.63; O 2.00 0.93 2.67; In -2.32 -2.08 -1.53", "H's_wavenumbers_cm⁻¹": [3239, 1043, 942], "trapped_electrons'_Kohn–Sham_level_eV": {"r²SCAN": -0.14, "HSE06": -0.67, "DD-PBE0": -1.49, "HISS": -1.12, "HSE06, relaxed": -0.76}, "formation_energy_eV": {"r²SCAN": 0.51, "HSE06": 0.33, "DD-PBE0": -0.04, "HISS": 0.13, "HSE06, relaxed": 0.29}, "of_which_the_images'_correction_in_r²SCAN_eV": 0.1, "to_add_for_a_free_energy_eV": {"for its H, against 0.05 bar of H₂": {"100 °C": 0.44}}, "relaxed_at_+1,_in_r²SCAN_at_the_lower_cutoff": {"over_the_form_given_at_+1_eV": 0.97, "film's_furthest_atom_from_its_first_place_Å": 1.7}}], "level_(+1/−1)_from_the_conduction_edge_eV": {"r²SCAN": 0.6, "HSE06": 0.43, "DD-PBE0": 0.05, "HISS": 0.18, "HSE06, relaxed": 0.39}, "that_level_with_each_form_at_−1_eV": {"searched as H⁻ on metal": {"r²SCAN": 0.9, "HSE06": 0.8, "DD-PBE0": 0.42, "HISS": 0.54, "HSE06, relaxed": 0.74}, "searched as a hydroxyl beside two trapped electrons": {"r²SCAN": 0.6, "HSE06": 0.43, "DD-PBE0": 0.05, "HISS": 0.18, "HSE06, relaxed": 0.39}}, "that_level_with_the_lower_forms_one_hop_away_eV": {"r²SCAN": 0.81, "HSE06": 0.59, "DD-PBE0": 0.2, "HISS": 0.3, "HSE06, relaxed": 0.54}, "stable_charge_at_the_conduction_edge,_before_any_hop": {"r²SCAN": "+1", "HSE06": "+1", "DD-PBE0": "+1", "HISS": "+1", "HSE06, relaxed": "+1"}, "those_methods_agree_on_it": true, "notes": ["At charge +1, it settled outside the places or the bonding that were searched, and the values are for where it went.", "In the second form at −1, in r²SCAN, the highest filled level lies over the conduction edge or within 0.3 eV of it, so in a larger cell the band may take its electrons."], "note_on_the_runs": "A run of rough relaxations has up to four, with the time of all and the steps of the longest.", "run_times": ["rough r²SCAN relaxations of a search, in our DFT code, 47 runs (168 to 169 atoms): 52 to 2,749 s each on 4 vCPUs (AMD EPYC, AMD EPYC 9755, Intel Xeon).", "relaxations with a learned potential, and not DFT, 2 runs (169 atoms): 8 to 9 s each on one shared H100.", "rough r²SCAN relaxations of a search, in our DFT code, 13 runs (168 to 169 atoms): 31 to 275 s each on 8 vCPUs (AMD EPYC).", "r²SCAN relaxation and single point, in our DFT code, 3 runs (169 atoms): 278 to 373 s each on 8 vCPUs (AMD EPYC 9755, Intel Xeon).", "single points in HSE06, DD-PBE0, HISS, with the search for lower states, in our DFT code, 3 runs (168 to 169 atoms): 37 to 46 s each on one H200.", "HSE06 relaxation and single point, in our DFT code, 3 runs (168 to 169 atoms): 19 to 26 s each on one H200.", "r²SCAN force constants by finite differences, in our DFT code, 3 runs (169 atoms): 208 to 619 s each on 8 vCPUs (AMD EPYC, AMD EPYC 9755).", "the molecule H₂ in each method, in our DFT code (2 atoms): 114 s on 8 vCPUs (AMD EPYC).", "single points in HSE06, DD-PBE0, HISS, with the search for lower states, in our DFT code (169 atoms): 43 s on one H100.", "HSE06 relaxation and single point, in our DFT code (169 atoms): 22 s on one H100.", "r²SCAN relaxation and single point, in our DFT code (168 atoms): 12 s on one H200.", "single points in r²SCAN, HSE06, DD-PBE0, HISS, with the search for lower states, in our DFT code (168 atoms): 130 s on one H100.", "single points in HSE06, with the search for lower states, in our DFT code (168 atoms): 35 s on one H200."]}